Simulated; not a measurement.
{"formula": "Ba2SmRuO6", "space_group": "Fm-3m", "property": "refractive index and optical absorption", "method": {"name": "r²SCAN by independent particles, moved to HSE06's gap, without excitons, local fields, phonons or spin–orbit coupling", "program": "our DFT code", "known_error": "We have no test on magnets or with 4f electrons held in the core, and in our tests on 54 other crystals with direct gaps over 1.2 eV, it missed the refractive index measured below the gap by 3% on average."}, "notes": ["The onsets share the error of HSE06's gap. In our one test on a magnet of a 4d or 5d metal HSE06's gap was about 2 eV wider than the measured one, and in 44 magnetic insulators of 3d metals it missed by 0.7 eV on average.", "The remaining notes are on the crystal's structure and ground state.", "Sm is calculated as trivalent, with its 4f electrons held in the core, so their moment and levels are left out. Its PAW file is pslibrary's, regenerated with an added f projector that was set by agreement with VASP.", "Sm's empty 4f level may really lie below the conduction band, and narrow the gap.", "r²SCAN can choose the wrong magnetic order, or give one to a crystal that really has none."], "caution": "Some of these results are doubtful; see the notes after them.", "structure": {"cell": {"a": 8.454}, "sites": [["Ba", "8c", 0.25, 0.25, 0.25], ["Sm", "4a", 0, 0, 0], ["Ru", "4b", 0.5, 0.5, 0.5], ["O", "24e", 0.2689, 0, 0]], "relaxed_in": "r²SCAN", "starting_structure": "a calculated one from the Open Quantum Materials Database"}, "values": {"refractive_index_at_long_wavelengths": 2.25, "electronic_permittivity": 5.06, "refractive_index_at_589_nm": 2.39, "abbe_number": null, "onset_of_direct_absorption_at_1_per_μm_eV": 2.96, "onset_above_band_gap_eV": 0.73, "onset_of_direct_absorption_at_10_per_μm_eV": 3.05, "direct_absorption_at_589_nm_per_μm": 0, "efficiency_of_an_ideal_solar_cell_0.5_μm_thick_by_direct_absorption_percent": 5.3}, "ground_state": {"method": "r²SCAN", "program": "our DFT code", "energy_above_hull_meV_per_atom": 0, "magnetic_order_without_4f_moments": "antiferromagnetic"}, "notes_on_the_results": {"notes": ["Every transition is moved up by 1.24 eV, which makes the least direct gap 2.40 eV, as in HSE06. The band gap in HSE06 is 2.23 eV, and without phonons nothing is absorbed between the two.", "The transition across r²SCAN's least direct gap is weak: its Kane energy 2|p|²/m is 0.03 eV, as a mean over polarisations. That is summed over the 2 transitions within about 0.03 eV of the lowest. The first transition at that point whose mean Kane energy is 1 eV or more lies 1.88 eV higher.", "Direct absorption that is under 1 per μm, but can still matter in a thick piece, begins at the least direct gap of 2.40 eV.", "The polarisations' onsets lie close together: their spread, from where one reaches 1 per μm to where all do, is 0.06 eV.", "Up to 9 eV, the mean ε₂, smoothed by 0.1 eV, has peaks of 5.1 at 3.2 eV, 6.8 at 4.5 eV and 7.0 at 8.2 eV.", "The mean index rises by 0.1584 from 656 to 486 nm, for an Abbe number of 8.8, which doesn't count, since the crystal absorbs at or near those wavelengths.", "Sunlight (AM1.5G) offers 10.1 mA/cm² above the band gap of 2.23 eV, of which a film 500 nm thick on a mirror, with no reflection at its front, absorbs 3.0 by direct transitions. With only the radiative loss of a perfect absorber with that gap, a film's efficiency would be 5.3%. That is as uncertain as the absorption near the edge.", "The shift exceeds the gap that it corrects, so the strength of the absorption near the edge is uncertain. Where that absorption is strong, the index is uncertain too, even at long wavelengths. In a magnet one shift for all transitions is crude, and those within an ion's own shell, which colour many such crystals, are missing. Its magnetic order, with its orbitals, has less symmetry than the given structure, and so adds to any difference between polarisations. Domains, or warmth, would average that part out. The 4f electrons of Sm are held in the core, so every transition from or to them is missing, and the real crystal can absorb light below these onsets.", "The order of its spins splits polarisations that the given structure makes alike, so the spread of the onsets is unsure, and the birefringence may owe something to that order.", "The remaining notes are on the crystal's structure and ground state.", "Without a U, the gap in r²SCAN of a compound with moments on an open d shell can be several times too narrow.", "The ground state leaves out spin–orbit coupling, which is strong on Ru, and can change or remove the moments, and with them the order and any gap."]}, "run_times": {"this_property": ["Our DFT code, HSE06 single point (20 atoms, 32 k-points, spin-polarised): 2.8 min on 16 vCPUs (Intel Xeon).", "Our DFT code, r²SCAN single point with independent-particle optics (20 atoms, 150 k-points, 75-point k-mesh for the optics, 187 bands, k·p interpolation between the k-points, spin-polarised): 71 s on 16 vCPUs (Intel Xeon).", "Our DFT code, r²SCAN single point with independent-particle optics (20 atoms, 150 k-points, 1 k-point for the optics, 67 empty bands, spin-polarised): 22 s on 16 vCPUs (Intel Xeon).", "Together these used 70 vCPU-minutes."]}}